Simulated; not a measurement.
{"material": "amorphous Be₀.₅Hf₀.₅O₁.₂₉N₀.₁₄ on 4H-SiC", "family": "amorphous insulators on GaN and silicon carbide", "design": {"channel": "4H-SiC", "host": "Be", "guest": "Hf", "share": 0.5, "nitrogen": 0.1}, "what": "band alignment of amorphous Be₀.₅Hf₀.₅O₁.₂₉N₀.₁₄ on 4H-SiC(0001)", "method": "The line-up is the mean of 10 stacks in r²SCAN, and the insulator's edges are the median of 6 vibrating cells in dielectric-dependent PBE0. All were quenched with the learned potential PET-MAD. The channel's edges are HSE06's, with spin–orbit coupling. The code is our DFT code, but for the channel's lattice and spin–orbit shift and the permittivity, which are VASP's. The interfaces are abrupt, with no interlayer. A stack has a gap if r²SCAN gives it over 0.3 eV at its one k-point. The others are averaged in, and the barriers are unsound if they are the majority. The optical permittivity is from r²SCAN in VASP.", "check_against_measurements": {"summary": "Barriers for holes were compared with 18 photoemission values from three groups, mostly of simple oxides on GaN. A change of insulator within one group's values was 0.63 eV off, against 1.03 eV for predicting no change, but among the metal oxides alone it was hardly better than predicting no change. Barriers for electrons failed the same check (1.6 eV off, no better than no change), and oxynitrides, the interface's own dipole and the other properties are unchecked.", "properties": {"barrier for holes": {"bar": "missed, with an error in a change of 0.63 eV, where 0.5 was allowed and predicting no change gives 1.03", "least_change_taken_as_resolved": "0.65 eV"}}, "failed": {"barrier for electrons": "an error in a change of 1.63 eV, against a bar of 0.50 and 1.60 for predicting no change"}}, "known_limit": "Against 12 measured cases on GaN and SiC, ten of this method's conduction edges were within about 0.8 eV, as often high as low. MgO's was about 3 eV too low, and that of an oxide of Al and Ti 1.5 eV too high. So a change in the barrier for electrons between insulators was no better than predicting none.", "caveats": ["By our own rule, a cell is partly crystallised if its cations' strongest Bragg peak is over half a perfect crystal's. Glassy ones have 0.15 to 0.4 of it, and some lie between.", "The hybrid's gaps of these glasses can miss those of real films by about 2 eV either way. Silica's is 9.9 eV against a measured 8.9 (Afanas'ev and Stesmans, 2000), and MgO's barriers on GaN are 2.3 eV for holes and 0.1 for electrons, against a measured 1.2 and 2.8 (Supardan and colleagues, 2019)."], "against_photoemission": "This very pair wasn't compared. In the check's Al₂Hf₂O₇ on 4H-SiC, the insulator's conduction edge over the channel's valence edge is 0.24 eV below one group's measured value, and the barrier for holes is 1.01 eV above one group's measured value. In the check's HfO₂ on 4H-SiC, the insulator's conduction edge over the channel's valence edge is 0.23 eV above one group's measured value, and the barrier for holes is 0.57 eV above one group's measured value. Nitrogen moves the valence edge, and this design may miss by another amount.", "percent_of_stacks_with_a_gap": 100.0, "channel_gap_ev": 3.137, "values": {"electron_barrier_ev": 0.9, "hole_barrier_ev": 1.709, "insulator_gap_ev": 5.746, "density_g_cm3": 7.208, "optical_permittivity": 3.934}, "standard_errors_of_sampling": {"electron_barrier_ev": 0.129, "hole_barrier_ev": 0.09, "insulator_gap_ev": 0.157, "density_g_cm3": 0.036, "optical_permittivity": 0.013}, "partly_crystallised_but_counted_with_the_rest": {"stacks": "0 of 10", "cells_of_the_glass": "0 of 6"}, "definitions": "The barrier for holes is the channel's valence edge less the insulator's, and that for electrons is the insulator's conduction edge less the channel's. By our own rule, the glass's valence edge passes over one filled level for every 20 anions, which in oxides usually puts it 0.2 to 0.7 eV under the highest, and with nitrogen can put it further. Its conduction edge passes over up to as many empty levels that are spread over fewer than ten atoms.", "run_times": ["r²SCAN and HSE06 on the channel's crystal in our DFT code (8 atoms): 8 s on 16 vCPUs (Intel Xeon).", "melt, quench and vibrations of the glass with PET-MAD, 6 runs (117 atoms): 2,008 to 2,180 s each on 4 vCPUs (AMD EPYC, Intel Xeon).", "r²SCAN relaxation of the glass in our DFT code, 6 runs (117 atoms): 238 to 533 s each on 16 vCPUs (Intel Xeon).", "levels of the glass in our DFT code, once with HSE06 and twice with dielectric-dependent PBE0, 6 runs (117 atoms): 568 to 757 s each on 16 vCPUs (Intel Xeon).", "melt and quench of the insulator on the channel with PET-MAD, 10 runs (291 atoms): 993 to 1,577 s each on 16 vCPUs (AMD EPYC).", "r²SCAN relaxation of the stack in our DFT code, 10 runs (387 atoms): 249 to 673 s each on 16 vCPUs (Intel Xeon)."]}